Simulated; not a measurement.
{"formula": "Hf3NiPd3As4", "space_group": "Pm", "property": "relaxed structure and formation energy", "method": {"name": "r²SCAN", "program": "dft", "known_error": "On compounds other than oxides and halides in our tests, it missed measured formation enthalpies by 0.06 eV per atom and volumes by 1.6% on average. Its competing phases and elements may have used any of our builds. Put on one zero, their energies agreed within 0.13 meV per atom in nine of ten, but about one magnetic run in fifty ended in another state."}, "notes": ["A learned potential took the relaxation's first steps, and DFT finished it. No distortion of lower symmetry was looked for, except any that an order of spins or orbitals brings, so the crystal may be unstable against one.", "The values with spin–orbit coupling rest on a further run, with no atom moved. All the others leave it out.", "The hull is built from a list of measured and predicted phases of these elements, in the same method. Most of those were relaxed by a learned potential and then loosely by DFT, which in a few left the potential's cell as it was.", "In our tests the cohesive energies of 22 transition metals missed by 0.4 eV per atom on average, and a compound carries its elements' errors in proportion.", "The states at the Fermi level are averaged over about 0.1 eV.", "A label such as Hf1 counts that element's sites, in the structure's order.", "Our list of phases has no other structure of this formula, so none was compared."], "structure": {"cell": {"a": 6.526, "b": 3.874, "c": 7.554, "beta": 90.57}, "sites": [["Hf", "1a", 0, 0, 0], ["Hf", "1a", 0.4986, 0, 0.1427], ["Hf", "1b", 0.5726, 0.5, 0.5148], ["Ni", "1a", 0.8868, 0, 0.3731], ["Pd", "1a", 0.4146, 0, 0.7638], ["Pd", "1b", 0.1791, 0.5, 0.2672], ["Pd", "1b", 0.6872, 0.5, 0.8883], ["As", "1a", 0.2782, 0, 0.4553], ["As", "1a", 0.8247, 0, 0.6808], ["As", "1b", 0.2744, 0.5, 0.9426], ["As", "1b", 0.7896, 0.5, 0.2115]], "relaxed_in": "r²SCAN", "before_relaxation": {"source": "a calculated one from the Open Quantum Materials Database", "space_group": "Pm", "cell": {"a": 6.534, "b": 3.898, "c": 7.619, "beta": 90.61}, "sites": [["Hf", "1a", 0, 0, 0], ["Hf", "1a", 0.4985, 0, 0.1394], ["Hf", "1b", 0.5736, 0.5, 0.5123], ["Ni", "1a", 0.8883, 0, 0.3722], ["Pd", "1a", 0.4128, 0, 0.7601], ["Pd", "1b", 0.1817, 0.5, 0.263], ["Pd", "1b", 0.6864, 0.5, 0.8853], ["As", "1a", 0.2783, 0, 0.452], ["As", "1a", 0.8276, 0, 0.68], ["As", "1b", 0.2733, 0.5, 0.9378], ["As", "1b", 0.7894, 0.5, 0.2088]]}}, "values": {"formation_energy_eV_per_atom": -0.819, "energy_above_hull_meV_per_atom": 18, "cohesive_energy_eV_per_atom": 5.14, "band_gap_eV": 0.0, "states_at_fermi_level_per_eV_per_atom": 0.09, "unenhanced_sommerfeld_coefficient_mJ_per_K2_per_mol_of_atoms": 0.21, "density_g_per_cm3": 10.55, "volume_Å3_per_atom": 17.36, "magnetic_order": "none", "formation_energy_with_spin_orbit_eV_per_atom": -0.815, "band_gap_with_spin_orbit_eV": 0.0, "states_at_fermi_level_with_spin_orbit_per_eV_per_atom": 0.09, "dimensions_of_bonding": 3, "is_polar": true, "nearest_neighbours_Å": {"Ni–As": 2.36, "Pd–As": 2.48, "Hf–As": 2.66}, "neighbours": {"Hf1": "5 As (1 at 2.66, 2 at 2.68 and 2 at 2.87 Å), 1 Ni at 2.92 Å, 5 Pd (2 at 2.93, 2 at 3.02 and 1 at 3.26 Å) and 2 Hf at 3.42 and 3.46 Å", "Hf2": "5 As (2 at 2.76, 1 at 2.78 and 2 at 2.85 Å), 5 Pd (1 at 2.91 and 4 at 3.00 Å), 1 Ni at 3.06 Å and 4 Hf (1 at 3.42, 2 at 3.44 and 1 at 3.46 Å)", "Hf3": "5 As (1 at 2.71, 2 at 2.76 and 2 at 2.83 Å), 4 Pd (2 at 2.90, 1 at 2.91 and 1 at 3.16 Å), 2 Ni at 3.02 Å and 2 Hf at 3.44 Å [1 more As at 3.79 Å]", "Ni": "4 As (1 at 2.36, 2 at 2.37 and 1 at 2.62 Å), 2 Pd at 2.84 Å and 4 Hf (1 at 2.92, 2 at 3.02 and 1 at 3.06 Å) [NiAs₄ tetrahedron, uneven bonds, angles 87 to 117°]", "Pd1": "4 As (1 at 2.49, 2 at 2.54 and 1 at 2.76 Å), 2 Pd at 2.79 Å and 4 Hf (2 at 2.90, 1 at 2.91 and 1 at 3.26 Å) [PdAs₄ tetrahedron, uneven bonds, angles 97 to 119°]", "Pd2": "4 As (2 at 2.48, 1 at 2.54 and 1 at 2.57 Å), 2 Ni at 2.84 Å and 5 Hf (2 at 3.00, 2 at 3.02 and 1 at 3.16 Å) [PdAs₄ tetrahedron, angles 95 to 119°]", "Pd3": "4 As (1 at 2.52, 2 at 2.65 and 1 at 2.73 Å), 2 Pd at 2.79 Å and 5 Hf (1 at 2.91, 2 at 2.93 and 2 at 3.00 Å) [PdAs₄ tetrahedron, angles 94 to 119°]", "As1": "3 Pd (2 at 2.48 and 1 at 2.49 Å), 1 Ni at 2.62 Å and 3 Hf (2 at 2.76 and 1 at 2.78 Å)", "As2": "1 Ni at 2.36 Å, 3 Pd (2 at 2.65 and 1 at 2.76 Å) and 3 Hf (1 at 2.66 and 2 at 2.83 Å)", "As3": "4 Pd (3 at 2.54 and 1 at 2.73 Å) and 4 Hf (2 at 2.68 and 2 at 2.85 Å)", "As4": "2 Ni at 2.37 Å, 2 Pd at 2.52 and 2.57 Å and 5 Hf (1 at 2.71, 2 at 2.76 and 2 at 2.87 Å)"}, "shortest_distances_of_other_pairs_Å": {"Ni–Ni": 3.87}, "lowest_mixture_of_other_formulas": [{"formula": "Hf3Pd4As4", "space_group": "Pm", "share_of_atoms": 0.645, "formation_energy_eV_per_atom": -0.847, "structure_is_from": "OQMD"}, {"formula": "Hf3Ni3As4", "space_group": "I-43d", "share_of_atoms": 0.299, "formation_energy_eV_per_atom": -0.851, "structure_is_from": "Alexandria"}, {"formula": "HfPd5As", "space_group": "P4/mmm", "share_of_atoms": 0.05, "formation_energy_eV_per_atom": -0.684, "structure_is_from": "Alexandria"}, {"formula": "NiPd2As2", "space_group": "Ibam", "share_of_atoms": 0.006, "formation_energy_eV_per_atom": -0.381, "structure_is_by_analogy": true}], "energy_above_that_mixture_meV_per_atom": 18}, "notes_on_the_results": {"notes": ["Through its 5 As, Hf1 shares edges with 4 Hf, 1 Ni and 5 Pd, and corners with 8 Hf (Hf–As–Hf 130 to 138°), 3 Ni and 5 Pd. Through its 5 As, Hf2 shares edges with 6 Hf, 1 Ni and 5 Pd, and corners with 4 Hf (Hf–As–Hf 135 to 138°), 3 Ni and 5 Pd. Through its 5 As, Hf3 shares edges with 4 Hf, 2 Ni and 4 Pd, and corners with 4 Hf (Hf–As–Hf 130 to 137°), 2 Ni and 6 Pd. Through its 4 As, Ni shares edges with 4 Hf and 2 Pd, and corners with 8 Hf, 2 Ni (Ni–As–Ni 109°) and 6 Pd. Through its 4 As, Pd1 shares edges with 4 Hf and 2 Pd, and corners with 6 Hf, 2 Ni and 6 Pd (Pd–As–Pd 100 to 129°). Through its 4 As, Pd2 shares edges with 5 Hf and 2 Ni, and corners with 5 Hf and 8 Pd (Pd–As–Pd 102 to 129°). Through its 4 As, Pd3 shares edges with 5 Hf and 2 Pd, and corners with 5 Hf, 4 Ni and 4 Pd (Pd–As–Pd 94 to 114°).", "The formation energy is relative to hcp Hf, ferromagnetic fcc Ni, fcc Pd (ferromagnetic in r²SCAN, unlike the real metal; the moments lower that metal by about 10 meV per Pd atom) and black As (not its usual form).", "No lower state came from starting with parallel or opposed spins.", "It has no gap, as the valence and conduction bands overlap, by at least 0.24 eV.", "With spin–orbit coupling it has no gap, as the valence and conduction bands overlap by at least 0.21 eV. Without it there is none, as they overlap by at least 0.24 eV. The two overlaps come from different k-points, so a change in them needn't all be the coupling's."]}, "run_times": {"relaxation_and_ground_state": ["The learned potential PET-OMat, first guess at the structure, which DFT may not use (11 atoms): 9 s on 4 vCPUs (Intel Xeon).", "r²SCAN single point, 5 runs (11 atoms): from 46 s to 60 s (both of those: 192 k-points, light settings) on 4 vCPUs (Intel Xeon), summing to 4.4 min.", "r²SCAN single point, 8 runs: from 10 s (11 atoms, 168 k-points, spin-polarised, light settings) to 79 s (22 atoms, 96 k-points, spin-polarised, light settings) on 16 vCPUs, summing to 4.4 min.", "r²SCAN relaxation (11 atoms, 210 k-points, 6 steps): 27 s on 16 vCPUs (Intel Xeon).", "r²SCAN single point with band energies, 4 runs (11 atoms, 240 k-points): from 10 s (bands at 25 k-points) to 2.9 min (bands at 1,081 k-points) on 16 vCPUs, summing to 4.5 min.", "r²SCAN single point with density of states (11 atoms, 96 k-points, 768-point k-mesh for the density of states): 46 s on 16 vCPUs (Intel Xeon).", "r²SCAN+SOC single point with density of states (11 atoms, 96 k-points, 768-point k-mesh for the density of states): 53 s on 16 vCPUs (AMD EPYC).", "r²SCAN+SOC single point with band energies (11 atoms, 96 k-points, bands at 16 k-points): 23 s on 16 vCPUs (AMD EPYC).", "Together these used 3.3 vCPU-hours."]}}